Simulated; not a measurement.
{"formula": "La3Si2O8Cl", "space_group": "C2/c", "property": "spin–orbit splittings at the band edges", "method": {"name": "r²SCAN with spin–orbit coupling", "program": "dft", "known_error": "In our tests on 11 semiconductors with no atom heavier than tellurium, r²SCAN's split-off energies were typically 5% under the measured ones (in Carrier and Wei, arXiv:cond-mat/0403409), while its gaps are usually too narrow, and its spin splittings have had only one test against measurement (Sakano et al., arXiv:1205.3005)."}, "notes": ["The bands, and so the gap, were made self-consistent with spin–orbit coupling, with no atom moved.", "The crystal has an inversion, which with time reversal keeps every level twofold, so no band's spins are split.", "Coordinates of k are in the reciprocal axes of the conventional cell.", "The remaining notes are on the crystal's structure and ground state.", "The gap in r²SCAN is typically 20 to 30% too narrow, by our tests."], "values": {"r²SCAN_gap_without_the_coupling_eV": 5.3, "r²SCAN_gap_with_the_coupling_eV": 5.21, "valence_top_at": "Γ", "conduction_bottom_at": "near k = (0, 0.5, 0.08)", "valence_spin_splitting_meV": 0, "valence_spin_splitting_coefficient_α_eV_Å": 0, "conduction_spin_splitting_meV": 0, "conduction_spin_splitting_coefficient_α_eV_Å": 0}, "structure": {"cell": {"a": 14.547, "b": 6.53, "c": 8.855, "beta": 98.39}, "sites": [["La", "4e", 0, 0.0676, 0.25], ["La", "8f", 0.1849, 0.3963, 0.67], ["Si", "8f", 0.1583, 0.0557, 0.0265], ["O", "8f", 0.0789, 0.1209, 0.5323], ["O", "8f", 0.145, 0.2354, 0.1467], ["O", "8f", 0.1545, 0.1175, 0.8486], ["O", "8f", 0.2412, 0.4435, 0.4187], ["Cl", "4e", 0, 0.5257, 0.25]], "relaxed_in": "r²SCAN", "starting_structure": "a measured one from the Crystallography Open Database"}, "ground_state": {"method": "r²SCAN", "program": "dft", "energy_above_hull_meV_per_atom": 0, "magnetic_order": "none"}, "notes_on_the_results": {"notes": ["Without the coupling, neither edge is a threefold level that lies clear of the other bands, so no split-off energy is given."]}, "run_times": {"this_property": ["r²SCAN+SOC single point with band energies (28 atoms, 30 k-points, with a search for the band edges over many further k-points): 51 s on 16 vCPUs (AMD EPYC)."]}}